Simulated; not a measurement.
{"formula": "MnSnWO6", "space_group": "P-31c", "property": "magnetic ground state among collinear orders", "method": {"name": "r²SCAN+U (U = 1.7 eV on Mn and 3 eV on W)", "program": "dft", "known_error": "On oxides and halides with a U in our tests, it told rightly whether a magnet has a net moment or is an antiferromagnet in 158 of 184, missed measured ordered moments by 0.3 μB on average, and gave an order to 10 of 11 that really have none. Its competing phases and elements may have used one too. Put on one zero, their energies agreed within 0.13 meV per atom in nine of ten, but about one magnetic run in fifty ended in another state."}, "notes": ["The moments are spins alone, and a site's is that within a sphere whose radius is about 0.4 of its atom's shortest bond.", "The values with spin–orbit coupling rest on a further run, with no atom moved and the spins started along c. All the others leave it out.", "In our tests on oxides of divalent Mn or Ni, the gap in r²SCAN with a U was mostly too narrow, by up to 1.8 eV."], "caution": "Some of these results are doubtful; see the notes after them.", "values": {"magnetic_order": "antiferromagnetic", "kind_of_order_is_decided_in_this_method": true, "net_moment_μB_per_formula_unit": 0.0, "site_moments_μB": {"Mn": [4.34, -4.34]}, "with_spin_orbit": {"sizes_of_spin_moments_μB": {"Mn": 4.33}}, "without_it_on_the_same_k_points": {"sizes_of_spin_moments_μB": {"Mn": 4.34}}, "list_of_orders": [{"order": "spins opposed in none of the Mn–Mn pairs at 4.59 Å and 2/3 at 5.24 Å", "energy_meV_per_magnetic_atom": -1.9}, {"order": "the ground state's order (spins opposed in all of the Mn–Mn pairs at 4.59 Å and none at 5.24 Å)", "energy_meV_per_magnetic_atom": -1.9}, {"order": "spins opposed in half of the Mn–Mn pairs at 4.59 Å and 2/3 at 5.24 Å", "energy_meV_per_magnetic_atom": -1.6}, {"order": "spins opposed in all of the Mn–Mn pairs at 4.59 Å and 2/3 at 5.24 Å", "energy_meV_per_magnetic_atom": -1.4}, {"order": "parallel spins", "energy_meV_per_magnetic_atom": 0}]}, "structure": {"cell": {"a": 5.237, "c": 9.179}, "sites": [["Mn", "2b", 0, 0, 0], ["Sn", "2c", "1/3", "2/3", 0.25], ["W", "2d", "2/3", "1/3", 0.25], ["O", "12i", 0.0192, 0.367, 0.6341]], "relaxed_in": "r²SCAN+U (U = 1.7 eV on Mn and 3 eV on W)", "starting_structure": "a calculated one from the Alexandria database"}, "ground_state": {"method": "r²SCAN+U", "program": "dft", "energy_above_hull_meV_per_atom": 155}, "notes_on_the_results": {"notes": ["By their coarse meshes of k-points, the list's energies can be several meV off.", "Spins are opposed in all of the Mn–Mn pairs at 4.59 Å and in none at 5.24 Å. The spins form alternating (001) layers, 4.6 Å apart.", "This is the lowest state found from seven collinear starts. The list's distances and energies, per Mn, are from rougher runs with fewer k-points, on the structure relaxed from parallel spins. With the full k-points, and relaxed only where that promised a gain, this state lies 1.8 meV per Mn below parallel spins. Relaxing this order promised next to no gain, so its structure is the one to which the parallel start relaxed. The list leaves out further states, from −0.9 up."]}}